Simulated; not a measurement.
{"formula": "Zr2CrIn", "space_group": "P4/mmm", "property": "relaxed structure and formation energy", "method": {"name": "r²SCAN", "program": "dft", "known_error": "On magnetic metals in our tests, it missed measured formation enthalpies by 0.08 eV per atom and volumes by 2% on average. Its competing phases and elements may have used any of our builds. Put on one zero, their energies agreed within 0.13 meV per atom in nine of ten, but about one magnetic run in fifty ended in another state."}, "notes": ["A learned potential took the relaxation's first steps, and DFT finished it. No distortion of lower symmetry was looked for, except any that an order of spins or orbitals brings, so the crystal may be unstable against one.", "The hull is built from a list of measured and predicted phases of these elements, in the same method. Most of those were relaxed by a learned potential and then loosely by DFT, which in a few left the potential's cell as it was.", "In our tests the cohesive energies of 22 transition metals missed by 0.4 eV per atom on average, and a compound carries its elements' errors in proportion.", "The states at the Fermi level are averaged over about 0.1 eV.", "Our list of phases has no other structure of this formula, so none was compared.", "r²SCAN puts the magnetic metals Cr, Fe and Co too low in energy beside many of their compounds, so one that has been made can seem unstable, most of all where that element is among its competing phases. In our tests, the formation energies of CoSb, Co₂P, Zr₂Co, HfCo₂, FeGe, FeSi and Cr₃Si lay about 0.1 to 0.2 eV per atom above measured ones, but those of Pt's alloys with Cr or Fe (CrPt₃, FePt, FePt₃ and Fe₃Pt) lay about as far below.", "r²SCAN can give a metal moments that are too large, or that the real one lacks, and can choose the wrong order."], "structure": {"cell": {"a": 3.356, "c": 7.049}, "sites": [["Zr", "2g", 0, 0, 0.2197], ["Cr", "1c", 0.5, 0.5, 0], ["In", "1d", 0.5, 0.5, 0.5]], "relaxed_in": "r²SCAN", "before_relaxation": {"source": "a calculated one from the Alexandria database", "space_group": "P4/mmm", "cell": {"a": 3.333, "c": 7.131}, "sites": [["Zr", "2g", 0, 0, 0.2138], ["Cr", "1c", 0.5, 0.5, 0], ["In", "1d", 0.5, 0.5, 0.5]]}}, "values": {"formation_energy_eV_per_atom": -0.077, "energy_above_hull_meV_per_atom": 185, "cohesive_energy_eV_per_atom": 4.39, "band_gap_eV": 0.0, "states_at_fermi_level_per_eV_per_atom": 0.74, "unenhanced_sommerfeld_coefficient_mJ_per_K2_per_mol_of_atoms": 1.74, "density_g_per_cm3": 7.31, "volume_Å3_per_atom": 19.85, "magnetic_order": "ferromagnetic", "kind_of_order_is_decided_in_this_method": true, "net_moment_μB_per_formula_unit": 0.73, "dimensions_of_bonding": 3, "is_polar": false, "nearest_neighbours_Å": {"Zr–Cr": 2.83, "Zr–In": 3.09}, "neighbours": {"Zr": "4 Cr at 2.83 Å, 4 In at 3.09 Å and 5 Zr (1 at 3.10 and 4 at 3.36 Å)", "Cr": "8 Zr at 2.83 Å [cube]", "In": "8 Zr at 3.09 Å and 4 In at 3.36 Å"}, "shortest_distances_of_other_pairs_Å": {"Cr–Cr": 3.36, "Cr–In": 3.52}, "lowest_mixture_of_other_formulas": [{"formula": "Zr5In3", "space_group": "I4/mcm", "share_of_atoms": 0.5, "formation_energy_eV_per_atom": -0.375, "structure_is_by_analogy": true}, {"formula": "Zr3In", "space_group": "Pm-3m", "share_of_atoms": 0.25, "formation_energy_eV_per_atom": -0.298, "structure_is_from": "the Materials Project"}, {"formula": "Cr", "share_of_atoms": 0.25}], "energy_above_that_mixture_meV_per_atom": 185}, "notes_on_the_results": {"notes": ["The formation energy is relative to ω-Zr (lower in r²SCAN than its usual form), antiferromagnetic bcc Cr and tetragonal In."]}, "run_times": {"relaxation_and_ground_state": ["The learned potential PET-OMat, first guess at the structure, which DFT may not use (4 atoms): 8 s on 4 vCPUs (Intel Xeon).", "r²SCAN single point, 4 runs (4 atoms, spin-polarised): from 21 s (486 k-points, light settings) to 27 s (576 k-points, light settings) on 4 vCPUs (Intel Xeon), summing to 96 s.", "r²SCAN relaxation, 4 runs (4 atoms): from 17 s (486 k-points, 6 steps) to 32 s (432 k-points, spin-polarised, 7 steps) on 4 vCPUs (Intel Xeon), summing to 95 s.", "r²SCAN relaxation, 7 runs (spin-polarised): from 9 s (8 atoms, 243 k-points, 6 steps) to 53 s (16 atoms, 128 k-points, 5 steps) on 16 vCPUs, summing to 3.0 min.", "r²SCAN single point, 12 runs: from 7 s (4 atoms, 576 k-points, light settings) to 50 s (8 atoms, 288 k-points, spin-polarised, light settings) on 4 vCPUs (Intel Xeon), summing to 5.0 min.", "r²SCAN single point, 2 runs (spin-polarised): 30 s (8 atoms, 1,350 k-points) and 33 s (16 atoms, 192 k-points, light settings) on 16 vCPUs (Intel Xeon).", "r²SCAN single point with band energies (4 atoms, 2,700 k-points, bands at 256 k-points, spin-polarised): 13 s on 16 vCPUs (Intel Xeon).", "Together these used 1.7 vCPU-hours."]}}